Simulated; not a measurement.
{"formula": "Mg2HgZnS4", "space_group": "I-42m", "property": "Raman spectrum", "method": {"name": "harmonic modes at Γ, from force constants, Born charges and Raman tensors by perturbation theory in r²SCAN, with Placzek's formula for a powder's areas at 532 nm and 300 K, off resonance", "program": "The DFT code, with our own scripts for the modes, their symmetries and their areas", "known_error": "In our tests on 40 insulators, half of 110 measured Raman lines were met within 1.4%, and nine in ten within 7%; the line of largest area was the one that is measured strongest in 8 of 10 crystals (whose spectra we took from memory), and no efficiency was set against a measured one."}, "notes": ["Strongest means of largest area. Widths aren't calculated, and a narrow line may stand taller.", "Only a few kinds of bond are examined in naming a mode's motion, so it may also stretch others.", "Stability away from Γ wasn't calculated.", "The values leave out spin–orbit coupling.", "The remaining notes are on the crystal's structure and ground state.", "The gap in r²SCAN is typically 20 to 30% too narrow, by our tests."], "caution": "Some of these results are doubtful; see the notes after them.", "structure": {"cell": {"a": 5.691, "c": 11.155}, "sites": [["Mg", "4d", 0, 0.5, 0.25], ["Hg", "2a", 0, 0, 0], ["Zn", "2b", 0, 0, 0.5], ["S", "8i", 0.2326, 0.2326, 0.374]], "relaxed_in": "r²SCAN", "starting_structure": "a calculated one from the Alexandria database"}, "values": {"lines_allowed_by_symmetry": 14, "strongest_line_cm-1": 50, "strongest_line_percent_of_area": 31, "strongest_line_efficiency_1e-9_per_cm_per_sr": 470, "total_efficiency_1e-9_per_cm_per_sr": 1500, "lines": [{"frequency_cm-1": 50, "symmetry": "B2", "area_percent_of_strongest": 100, "kinetic_energy_and_motion": "Hg 47%, Zn 34%, S 16%"}, {"frequency_cm-1": 64, "symmetry": "E", "area_percent_of_strongest": 89, "kinetic_energy_and_motion": "Hg 44%, S 30%, Mg 23%"}, {"frequency_cm-1": 120, "symmetry": "E", "area_percent_of_strongest": 7, "kinetic_energy_and_motion": "Zn 58%, S 23%, Mg 16%"}, {"frequency_cm-1": 145, "symmetry": "B1", "area_percent_of_strongest": "<1", "kinetic_energy_and_motion": "Mg 58%, S 42%"}, {"frequency_cm-1": 203, "symmetry": "B2", "area_percent_of_strongest": "<1", "kinetic_energy_and_motion": "S 47%, Zn 38%"}, {"frequency_cm-1": 218, "symmetry": "E", "area_percent_of_strongest": 4, "kinetic_energy_and_motion": "S 69%, Mg 22%"}, {"frequency_cm-1": 258, "symmetry": "E", "area_percent_of_strongest": "<1", "kinetic_energy_and_motion": "S 60%, Zn 22%, Mg 17%; stretches Zn–S"}, {"frequency_cm-1": 273, "symmetry": "A1", "area_percent_of_strongest": 95, "kinetic_energy_and_motion": "S 100%"}, {"frequency_cm-1": 295, "symmetry": "B2", "area_percent_of_strongest": 11, "kinetic_energy_and_motion": "S 70%, Mg 18%; stretches Zn–S"}, {"frequency_cm-1": 302, "symmetry": "A1", "area_percent_of_strongest": 13, "kinetic_energy_and_motion": "S 100%; stretches Zn–S"}, {"frequency_cm-1": 333, "symmetry": "B2", "area_percent_of_strongest": 3, "kinetic_energy_and_motion": "Mg 60%, S 39%; stretches Mg–S"}, {"frequency_cm-1": 334, "symmetry": "E", "area_percent_of_strongest": 1, "kinetic_energy_and_motion": "Mg 58%, S 41%; stretches Mg–S"}, {"frequency_cm-1": 347, "symmetry": "B1", "area_percent_of_strongest": "<1", "kinetic_energy_and_motion": "S 58%, Mg 42%; stretches Mg–S"}, {"frequency_cm-1": 349, "symmetry": "E", "area_percent_of_strongest": 2, "kinetic_energy_and_motion": "Mg 52%, S 48%; stretches Mg–S"}], "optical_modes_by_where_symmetry_allows_them": {"Raman": "2A1 + 2B1", "Raman and infrared": "4B2 + 6E", "neither Raman nor infrared": "A2"}, "mean_electronic_permittivity": 5.08}, "ground_state": {"method": "r²SCAN", "program": "dft", "energy_above_hull_meV_per_atom": 29, "magnetic_order": "none"}, "notes_on_the_results": {"notes": ["The line at 273 cm⁻¹ is 95% as strong as the strongest, so a small error could make them change places.", "In the vibration at 50 cm⁻¹, with the largest move of an atom taken as 0.1 Å, the first-order changes of length include −0.04 to +0.04 Å for Hg–S (2.57 Å long).", "With a least direct gap of only 2.18 eV in r²SCAN, the Raman strengths are rough, and in our test a gap of 1.2 eV gave ZnO the wrong strongest line. They grow fast as a gap narrows, so any error in the gap shows in them, and a laser of 2.33 eV that is near the real gap, or above it, gives other strengths, by resonance.", "Polar modes are given at their transverse frequencies, with only the Raman area that is scattered within about 15 cm⁻¹ of those. Their longitudinal and oblique waves scatter at other frequencies, up to 398 cm⁻¹, and are left out of the lines, the total and the shares."]}, "run_times": {"this_property": ["r²SCAN DFPT Γ-point phonons, permittivity and Born charges with their ground state (8 atoms, 75 k-points, further k-points of its own for the field's response): 23 s on 16 vCPUs (AMD EPYC).", "r²SCAN DFPT Raman tensors and χ⁽²⁾ with their ground state (8 atoms, 4×4×4 k-mesh, 6×6×6 k-mesh for the density and further k-points of its own for the field's response): 1.9 min on 16 vCPUs (AMD EPYC).", "Together these used 36 vCPU-minutes."]}}